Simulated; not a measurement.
{"formula": "RbSn2(PO4)3", "space_group": "R-3", "property": "elastic stiffness", "method": {"name": "r²SCAN, from the stresses under strains of about 1% with the atoms relaxed, at 0 K", "program": "dft", "known_error": "In our tests of r²SCAN on semiconductors and insulators without moments, the bulk modulus was typically 6% from the measured one (167 crystals), and the shear modulus 4%, mostly too high (57)."}, "notes": ["The constants are the independent ones, in Voigt's notation, with x along a and y in the plane of a and b.", "The first three moduli are a polycrystal's, as Hill's means of Reuss's and Voigt's bounds, and they give the sound speeds and the Debye temperature. The hydrostatic bulk modulus is a single crystal's, in the limit of zero pressure. The minimum conductivity is Cahill's estimate of what vibrations alone would carry in the same solid fully disordered, at high temperature, and isn't the crystal's.", "An elastically stable crystal can still have unstable vibrations.", "The values leave out spin–orbit coupling.", "The remaining notes are on the crystal's structure and ground state.", "The gap in r²SCAN is typically 20 to 30% too narrow, by our tests."], "values": {"bulk_modulus_GPa": 61.2, "shear_modulus_GPa": 54.1, "young_modulus_GPa": 125, "poisson_ratio": 0.16, "elastically_stable": true, "elastic_constants_GPa": {"C11": 107, "C12": 12.1, "C13": 44.0, "C33": 169, "C44": 69.6, "C14": -6.4, "C15": 1.5}, "density_g_per_cm3": 4.18, "hydrostatic_bulk_modulus_GPa": 57.7, "bulk_modulus_bounds_GPa": [57.7, 64.7], "shear_modulus_bounds_GPa": [52.1, 56.1], "universal_anisotropy_index": 0.5, "bulk_over_shear_modulus": 1.13, "young_moduli_along_x_y_z_GPa": [94.5, 94.5, 136], "linear_compressibilities_along_x_y_z_per_TPa": [7.72, 7.72, 1.9], "longitudinal_sound_speed_km_per_s": 5.65, "transverse_sound_speed_km_per_s": 3.6, "mean_sound_speed_km_per_s": 3.96, "debye_temperature_K": 496, "minimum_lattice_thermal_conductivity_W_per_m_K": 1.3}, "measured": ["Measured: density 4.187 g/cm³ (NASICON type, single crystal, 298 K, X-ray density, single-crystal X-ray diffraction)."], "structure": {"cell": {"a": 8.332, "c": 24.115}, "sites": [["Rb", "3a", 0, 0, 0], ["Rb", "3b", 0, 0, 0.5], ["Sn", "6c", 0, 0, 0.1493], ["Sn", "6c", 0, 0, 0.3443], ["P", "18f", 0.0017, 0.2894, 0.2505], ["O", "18f", 0.0299, 0.8265, 0.0955], ["O", "18f", 0.0392, 0.2174, 0.1965], ["O", "18f", 0.0743, 0.8557, 0.3964], ["O", "18f", 0.0896, 0.8593, 0.7042]], "relaxed_in": "r²SCAN", "starting_structure": "a measured one from the Crystallography Open Database"}, "ground_state": {"method": "r²SCAN", "program": "dft", "energy_above_hull_meV_per_atom": 0, "magnetic_order": "none"}, "run_times": {"this_property": ["r²SCAN relaxation in a fixed cell for the elastic constants, 5 runs (36 atoms, 50 k-points): from 15 s (4 steps) to 46 s (5 steps) on 16 vCPUs (AMD EPYC), summing to 2.9 min."]}}